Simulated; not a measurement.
{"formula": "SrRuVO6", "space_group": "P3", "property": "relaxed structure and formation energy", "method": {"name": "r²SCAN", "program": "dft", "known_error": "On oxides and halides in our tests, it missed measured formation enthalpies by 0.07 eV per atom and volumes by 1% on average. Its competing phases and elements may have used any of our builds. Put on one zero, their energies agreed within 0.13 meV per atom in nine of ten, but about one magnetic run in fifty ended in another state."}, "notes": ["A learned potential took the relaxation's first steps, and DFT finished it. No distortion of lower symmetry was looked for, except any that an order of spins or orbitals brings, so the crystal may be unstable against one.", "The hull is built from a list of measured and predicted phases of these elements, in the same method. Most of those were relaxed by a learned potential and then loosely by DFT, which in a few left the potential's cell as it was.", "In our tests the cohesive energies of 22 transition metals missed by 0.4 eV per atom on average, and a compound carries its elements' errors in proportion.", "A label such as O1 counts that element's sites, in the structure's order.", "The formation energy is relative to fcc Sr (ferromagnetic in r²SCAN, unlike the real metal; the moments lower that metal by about 8 meV per Sr atom), hcp Ru, bcc V and O₂ molecules.", "Our list of phases has no other structure of this formula, so none was compared.", "A non-collinear magnetic order, of which none was calculated, may be lower.", "Its gap is called direct or indirect in the zone of the magnetic cell, which is 4 times as large as the crystal's primitive cell and folds its bands.", "The calculation leaves out spin–orbit coupling, which is strong on Ru, and can change or remove the moments, and with them the order and any gap.", "r²SCAN can choose the wrong magnetic order, or give one to a crystal that really has none."], "caution": "Some of these results are doubtful; see the notes after them.", "structure": {"cell": {"a": 5.094, "c": 5.345}, "sites": [["Sr", "1a", 0, 0, 0], ["Ru", "1b", "1/3", "2/3", 0.4649], ["V", "1c", "2/3", "1/3", 0.528], ["O", "3d", 0.3787, 0.3682, 0.6847], ["O", "3d", 0.3909, 0.0095, 0.2877]], "relaxed_in": "r²SCAN", "before_relaxation": {"source": "a calculated one from the Alexandria database", "space_group": "P3", "cell": {"a": 5.165, "c": 5.399}, "sites": [["Sr", "1a", 0, 0, 0], ["Ru", "1b", "1/3", "2/3", 0.4755], ["V", "1c", "2/3", "1/3", 0.5211], ["O", "3d", 0.3797, 0.3705, 0.6908], ["O", "3d", 0.3883, 0.0093, 0.2923]]}}, "values": {"formation_energy_eV_per_atom": -2.192, "energy_above_hull_meV_per_atom": 63, "cohesive_energy_eV_per_atom": 5.5, "band_gap_eV": 1.29, "gap_is_direct": false, "least_direct_gap_eV": 1.32, "density_g_per_cm3": 4.64, "volume_Å3_per_atom": 13.35, "magnetic_order": "antiferromagnetic", "kind_of_order_is_decided_in_this_method": true, "net_moment_μB_per_formula_unit": 0.0, "dimensions_of_bonding": 3, "is_polar": true, "nearest_neighbours_Å": {"V–O": 1.77, "Ru–O": 1.88, "Sr–O": 2.5}, "neighbours": {"Sr": "6 O (3 at 2.50 and 3 at 2.54 Å) [SrO₆ octahedron, angles 81 to 98°]", "Ru": "6 O (3 at 1.88 and 3 at 2.02 Å) [RuO₆ octahedron, angles 78 to 97°]", "V": "6 O (3 at 1.77 and 3 at 2.01 Å) [VO₆ octahedron, uneven bonds, angles 81 to 100°]", "O1": "1 V at 1.77 Å, 1 Ru at 2.02 Å (V–O–Ru 102°) and 1 Sr at 2.54 Å", "O2": "1 Ru at 1.88 Å, 1 V at 2.01 Å (Ru–O–V 99°) and 1 Sr at 2.50 Å"}, "shortest_distances_of_other_pairs_Å": {"Ru–V": 2.96, "Sr–Ru": 3.85, "Sr–V": 3.87}, "lowest_mixture_of_other_formulas": [{"formula": "Sr2V2O7", "space_group": "P-1", "share_of_atoms": 0.611, "formation_energy_eV_per_atom": -3.033, "structure_is_from": "the Materials Project"}, {"formula": "Ru2O5", "space_group": "C2/c", "share_of_atoms": 0.389, "formation_energy_eV_per_atom": -1.031, "structure_is_from": "Alexandria"}], "energy_above_that_mixture_meV_per_atom": 63}, "notes_on_the_results": {"notes": ["Through its 6 O, Sr shares corners with 6 Ru and 6 V. Through its 6 O, Ru shares edges with 3 V, and corners with 6 Sr. Through its 6 O, V shares edges with 3 Ru, and corners with 6 Sr.", "Without a U, the gap in r²SCAN of a compound with moments on an open d shell can be several times too narrow."]}, "run_times": {"relaxation_and_ground_state": ["The learned potential PET-OMat, first guess at the structure, which DFT may not use (9 atoms): 19 s on 4 vCPUs (AMD EPYC).", "r²SCAN single point, 6 runs (9 atoms): from 8 s (180 k-points, light settings) to 25 s (375 k-points, spin-polarised) on 4 vCPUs (AMD EPYC), summing to 86 s.", "r²SCAN single point, 9 runs (spin-polarised): from 13 s (9 atoms, 8×8×8 k-mesh) to 82 s (36 atoms, 128 k-points) on 16 vCPUs, summing to 4.7 min.", "r²SCAN relaxation, 3 runs (spin-polarised): from 13 s (18 atoms, 36 k-points, 5 steps) to 35 s (36 atoms, 18 k-points, 5 steps) on 16 vCPUs (AMD EPYC), summing to 62 s.", "r²SCAN single point with band energies, 3 runs (36 atoms, 128 k-points, spin-polarised): from 2.2 min (bands at 21 k-points) to 3.4 min (bands at 68 k-points) on 16 vCPUs (AMD EPYC), summing to 7.9 min.", "Together these used 3.8 vCPU-hours."]}}